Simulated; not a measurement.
{"formula": "Re3B", "space_group": "Cmcm", "property": "the elastic constants, and the bulk, shear and Young's moduli, in a hybrid", "method": {"name": "small strains in a hybrid, starting from the crystal as relaxed in r²SCAN0", "program": "dft", "run_in": "r²SCAN0", "as_run": ["The DFT code strained the relaxed crystal in r²SCAN0. Its stresses are corrected for a coarse k-mesh by runs of r²SCAN. r²SCAN has next to no gap there, so a second coarse mesh checks that correction. With unscreened exchange a metal's shear constants may be further off."], "by_quantity": ["elastic constant C₁₁, elastic constant C₁₂, elastic constant C₁₃, elastic constant C₃₃, elastic constant C₄₄, elastic constant C₆₆: r²SCAN0; from a calculation that gave no moduli"], "in_general": "The crystal is strained slightly along each independent direction, in the hybrid that relaxed it and its own magnetic order. Each cell's atoms are relaxed on a coarse k-mesh, and r²SCAN's change of stress on a fine one corrects for that, except in a magnetic or correlated insulator, or where a strain nearly closes r²SCAN's gap. The moduli are Hill's means at 0 K. The DFT code relaxes the crystal and each strained cell's atoms, and gives the stresses. Our own scripts combine them and fit the constants.", "caveats": ["Those differ slightly, which adds to the error of any difference between the runs, and can by itself fail a check.", "This is the usual orthorhombic Re₃B. A monoclinic form has been made under high pressure, of which we have no coordinates."]}, "notes": ["The DFT code strained the relaxed crystal in r²SCAN0. Its stresses are corrected for a coarse k-mesh by runs of r²SCAN. r²SCAN has next to no gap there, so a second coarse mesh checks that correction. With unscreened exchange a metal's shear constants may be further off."], "caution": "Some of these results are doubtful; see the notes after them.", "structure": {"cell": {"a": 2.881, "b": 9.298, "c": 7.212}, "sites": [["Re", "4c", 0, 0.0753, 0.25], ["Re", "8f", 0, 0.3669, 0.0653], ["B", "4c", 0, 0.7536, 0.25]], "relaxed_in": "r²SCAN0", "starting_structure": "a measured one from the Crystallography Open Database"}, "values": {"bulk_modulus_in_GPa": null, "shear_modulus_in_GPa": null, "Young's_modulus_in_GPa": null}, "notes_on_the_results": {"notes": ["Elastic constants in GPa (atoms relaxed under strains of about 2%, x along a and y in the plane of a and b): C₁₁ = 660, C₁₂ = 310, C₁₃ = 332, C₂₂ = 680, C₂₃ = 291, C₃₃ = 638, C₄₄ = −31.6, C₅₅ = 297, C₆₆ = 264.", "The crystal is mechanically unstable, and has no moduli: the strain ε₄ lowers its energy.", "A strain moves atoms by up to 0.09 Å, so a constant may depend on the strain's size.", "With 192 k-points on the coarse mesh in place of 144, it isn't clearly stable either."], "on_the_method": {"caveats": ["The crystal is mechanically unstable, and has no moduli: the strain ε₄ lowers its energy.", "With 192 k-points on the coarse mesh in place of 144, it isn't clearly stable either."]}}, "run_times": {"this_calculation": ["r²SCAN relaxation in a fixed cell for the elastic constants, 7 runs (8 atoms, 5,290 k-points): from 67 s (5 steps) to 5.2 min (6 steps) on 16 vCPUs (AMD EPYC), summing to 20 min.", "r²SCAN0 relaxation in a fixed cell for the elastic constants, 6 runs (8 atoms, 144 k-points): from 2.5 min to 3.0 min (both of those: 6 steps) on 16 vCPUs (AMD EPYC), summing to 16 min.", "r²SCAN single point for the elastic constants, 12 runs (8 atoms): from 4 s to 26 s (both of those: 192 k-points) on 4 vCPUs, summing to 3.4 min.", "r²SCAN single point for the elastic constants, 6 runs (8 atoms, 5,290 k-points): 18 to 46 s each on 16 vCPUs (AMD EPYC), summing to 2.9 min.", "r²SCAN0 single point for the elastic constants, 6 runs (8 atoms, 192 k-points): 45 to 84 s each on 16 vCPUs, summing to 6.5 min.", "Together these used 12 vCPU-hours."]}}